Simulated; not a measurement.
{"formula": "Co8RhS8", "space_group": "Fm-3m", "property": "phonon-limited electrical resistivity", "method": {"name": "An attempt at harmonic phonons and their coupling to the electrons by linear response in r²SCAN, without spin–orbit coupling, and then at the Boltzmann equation, whose result our own script scales to the converged plasma energy", "program": "dft", "known_error": "In our tests it gave 0.35 to 1.6 times the measured resistivities of 37 compounds, and typically 0.85 times."}, "notes": ["The remaining notes are on the crystal's structure and ground state.", "r²SCAN puts the magnetic metals Cr, Fe and Co too low in energy beside many of their compounds, so this crystal's energy above the hull may be too high."], "caution": "Some of these results are doubtful; see the notes after them.", "values": {"resistivity_300K_microohm_cm": null}, "structure": {"cell": {"a": 9.83}, "sites": [["Co", "32f", 0.3739, 0.3739, 0.3739], ["Rh", "4a", 0, 0, 0], ["S", "8c", 0.25, 0.25, 0.25], ["S", "24e", 0.2438, 0, 0]], "relaxed_in": "r²SCAN", "starting_structure": "a calculated one from the Materials Project"}, "ground_state": {"method": "r²SCAN", "program": "dft", "energy_above_hull_meV_per_atom": 12, "magnetic_order": "antiferromagnetic", "kind_of_order_is_decided_in_this_method": false}, "notes_on_the_results": {"notes": ["No value is given. The ground state has moments, which a run in PBEsol didn't keep, and this calculation is of the crystal without them.", "The run's numbers follow all the same. They may be far off.", "The DFT code relaxed the crystal again in r²SCAN, where its volume is 0.6% smaller. Linear response gave its harmonic phonons and their coupling to the electrons, on a mesh that stands for a supercell 14 Å wide. The electrons' smearing of 0.4 eV, with which the phonons were calculated, can hide a weak charge-density wave. For the sums over the Fermi surface, the phonons and their coupling were interpolated onto a much denser mesh.", "By the Boltzmann equation, phonons give a perfect crystal 21.4 μΩ cm at 300 K.", "Carriers, in r²SCAN: a plasma energy of 2.27 eV, 0.27 states per eV per atom at the Fermi level, and a root mean square speed of 0.32 × 10⁶ m/s.", "Scattering: λ = 0.11, and λ_tr = 0.10 with each collision counted by how much it turns the current. Half of λ_tr comes from phonons under 28.6 meV. The lifetime, by Drude's formula, is 44.5 fs.", "In μΩ cm, the resistivity is 1207 λ_tr over the square of the plasma energy in eV, times 0.88 for how fully 300 K excites the phonons, and times 1.02 for the rest: the current favours the states that scatter least, and the bands change within kT of the Fermi level. With only the temperature and the phonons' excitation changed, as in Ziman's formula, it rises by 0.411% per K at 300 K, and falls to 2 μΩ cm at 77 K, where that formula errs high. Half of the resistivity at 77 K comes from phonons under 18.1 meV.", "The mean free path, weighted by the current, is 14.8 nm. A square wire 8 nm wide along an edge of the cubic cell would have 48.1 μΩ cm, if its walls scatter every electron diffusely. Wires in other directions may differ: in our two tests on cubic metals, they gave up to 7% more in NiAl, and about twice as much in ReO₃.", "By Drude's formula, the resistivity is scaled from the plasma energy on the Fermi surface's mesh to the converged one. The mean free path isn't scaled, and its change with the mesh isn't given. With an eighth of the points on the mesh for the Fermi surface, the resistivity comes out within 1%, and the wire's differs by 3%. The full mesh's density of states is within 3% of the converged one. The phonons' own mesh wasn't refined.", "The remaining notes are on the crystal's structure and ground state.", "The magnetic order is undecided, since the lowest states are too close to rank with confidence. DFT often gives a metal weak moments that the real one lacks, so this one's may not be real."]}, "run_times": {"this_property": ["r²SCAN single point, 2 runs (17 atoms): 11 s (4×4×4 k-mesh) and 13 s (7×7×7 k-mesh) on 4 vCPUs (AMD EPYC).", "r²SCAN relaxation (17 atoms, 6×6×6 k-mesh, 5 steps): 11 s on 16 vCPUs (AMD EPYC).", "r²SCAN DFPT electron–phonon coupling with its ground state, Boltzmann resistivity and Eliashberg equations (17 atoms, 4×4×4 k-mesh, 2×2×2 q-mesh, 12×12×12 fine k- and q-mesh): 37 min on 60 vCPUs (AMD EPYC).", "Together these used 37 vCPU-hours."]}}